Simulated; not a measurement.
{"formula": "Ta2CoAs", "space_group": "Amm2", "property": "electric field gradients and quadrupole couplings", "method": {"name": "r²SCAN", "program": "dft", "known_error": "In our tests on 74 crystals, none a known magnet or with a U, 83 quadrupole couplings lay typically 10% from the measured ones, but small ones can be far off, and in four salts with nearly degenerate d orbitals Fe's Mössbauer splittings were mostly 1.6 to 3 times too large."}, "notes": ["The gradients are for atoms at rest. Vzz is the tensor's principal value of largest size. A coupling is the size of eQVzz/h, for the isotope's tabulated quadrupole moment Q (Stone, IAEA, INDC(NDS)-0833, 2021). A site's number counts its element's sites in the structure's order.", "Spin–orbit coupling is left out, which can move the gradients at and beside Ta. In our tests it moved some heavy elements' by next to nothing, and Bi's in Bi₂Se₃ by over half.", "The gradients are those of the magnetic state, whose order, uneven filling of the orbitals or slight distortion can give a site a gradient or an asymmetry that the structure's symmetry forbids. Where it makes a site's atoms differ, the largest is given. An NQR line leaves out the hyperfine field of that order, which would split it.", "The remaining notes are on the crystal's structure and ground state.", "r²SCAN puts the magnetic metals Cr, Fe and Co too low in energy beside many of their compounds, so one that has been made can seem unstable, most of all where that element is among its competing phases.", "r²SCAN can give a metal moments that are too large, or that the real one lacks, and can choose the wrong order."], "caution": "Some of these results are doubtful; see the notes after them.", "values": {"sites": {"Ta1": {"Vzz_1e21_V_per_m2": -18.2, "asymmetry": 0.49, "isotope": "181Ta", "quadrupole_coupling_size_MHz": 1397, "highest_NQR_line_MHz": 292}, "Ta2": {"Vzz_1e21_V_per_m2": 27.2, "asymmetry": 0.34, "isotope": "181Ta", "quadrupole_coupling_size_MHz": 2086, "highest_NQR_line_MHz": 442}, "Co": {"Vzz_1e21_V_per_m2": 6.76, "asymmetry": 0.69, "isotope": "59Co", "quadrupole_coupling_size_MHz": 68.7, "highest_NQR_line_MHz": 14.0}, "As": {"Vzz_1e21_V_per_m2": 4.45, "asymmetry": 0.66, "Vzz_axis": "along c", "isotope": "75As", "quadrupole_coupling_size_MHz": 33.4, "highest_NQR_line_MHz": 17.9}}}, "structure": {"cell": {"a": 3.681, "b": 3.288, "c": 10.042}, "sites": [["Ta", "2a", 0, 0, 0], ["Ta", "2b", 0.5, 0, 0.3282], ["Co", "2a", 0, 0, 0.737], ["As", "2b", 0.5, 0, 0.5971]], "relaxed_in": "r²SCAN", "starting_structure": "a calculated one from the Alexandria database"}, "ground_state": {"method": "r²SCAN", "program": "dft", "energy_above_hull_meV_per_atom": 112, "magnetic_order": "antiferromagnetic"}, "notes_on_the_results": {"notes": ["By Löwdin's projections, As's p orbital along the axis of Vzz holds 1.23 electrons, and the two across it 1.27 each on average. These counts move charge from anions to cations, so they compare only between sites with like neighbours, and to about 0.03 electron. In our tests an imbalance of under 0.2 electron followed the gradient poorly.", "At Ta1, Ta2 and Co, a coarser mesh of k-points may change the gradient by up to a quarter, or by 0.04 × 10²¹ V/m² where it is small."]}, "run_times": {"this_property": ["r²SCAN single point with electric field gradients, 2 runs (8 atoms, spin-polarised): 59 s (1,600 k-points) and 78 s (3,456 k-points) on 16 vCPUs.", "r²SCAN single point (8 atoms, 1,800 k-points, spin-polarised): 1.7 min on 16 vCPUs (Intel Xeon).", "Together these used 63 vCPU-minutes."]}}